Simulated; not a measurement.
{"formula": "CdGa4P4S", "space_group": "R3m", "property": "point defect", "of": {"defect": "P on S's site"}, "method": {"name": "HSE06 supercell at one k-point, with the atoms held where r²SCAN left them after a search in PBEsol, and corrected for its size", "program": "VASP 6.6.1, with our DFT code for the band gap and the permittivities, and pydefect 0.10.1 for the correction", "known_error": "This sort of defect wasn't checked systematically, but donors' levels deeper than 0.1 eV were 0.3 eV from measured ones on average, and anion vacancies' 0.5 eV."}, "notes": ["Charges from +1 to −1 were calculated, in a supercell of 70 atoms whose images lie 10.3 Å apart. There, at one mean-value k-point, away from Γ, VASP relaxed ten defect structures with PBEsol, and then, with r²SCAN, the best at each charge that the defect held. A relaxation stops, often at its first step in the second functional, once it is predicted to gain under 4 meV more in the first or 8 meV in the second, and that gain is counted. One that runs out of steps may have up to 50 meV left. The size correction (after Kumagai and Oba) uses a static permittivity of 11.1 to 11.2 by axis.", "Only the nearest neighbours are listed, so longer bonds may be left out.", "The remaining notes are on the crystal's structure and ground state.", "The gap in r²SCAN is typically 20 to 30% too narrow, by our tests."], "caution": "Some of these results are doubtful; see the notes after them.", "values": {"host_band_gap_eV": 2.36, "stable_charges": [0, -1], "transition_levels": [{"charges": "0/-1", "above_valence_band_eV": null, "below_conduction_band_eV": null}]}, "structure": {"cell": {"a": 3.885, "c": 48.454}, "sites": [["Cd", "3a", 0, 0, 0], ["Ga", "3a", 0, 0, 0.1969], ["Ga", "3a", 0, 0, 0.4007], ["Ga", "3a", 0, 0, 0.5947], ["Ga", "3a", 0, 0, 0.7988], ["P", "3a", 0, 0, 0.0516], ["P", "3a", 0, 0, 0.2459], ["P", "3a", 0, 0, 0.4497], ["P", "3a", 0, 0, 0.8478], ["S", "3a", 0, 0, 0.6421]], "relaxed_in": "r²SCAN", "starting_structure": "a calculated one, made by putting other elements into a structure from the Materials Project or the Crystallography Open Database and relaxing it with the learned potential PET-OMat"}, "ground_state": {"method": "r²SCAN", "program": "our DFT code", "energy_above_hull_meV_per_atom": 21, "magnetic_order": "none"}, "notes_on_the_results": {"notes": ["VASP then ran HSE06 on three of the defect's structures and on the perfect cell, with the atoms held. Those are the states that were stable in r²SCAN or might become so, and the hybrid hasn't tested any other charge. The valence-band top is the perfect cell's highest level, moved by r²SCAN's step from its k-point to the true top, and the gap of 2.4 eV is HSE06's by our DFT code.", "A carrier is widely spread in the hybrid. In so small a cell its exchange with itself and the size correction then make its level too deep, so that isn't settled. In our tests such acceptors came out 0.15 to 0.35 eV deeper than measured.", "As the Fermi level rises through the gap, the defect's charge goes from 0 to −1. (0/−1) isn't settled, and came out 0.26 eV above the valence-band top and 2.10 eV below the conduction-band bottom. No positive state was found to be stable in the gap (though the crossing (+1/0) lies only 0.37 eV inside the valence band).", "Counting from the valence-band top, the study from r²SCAN's energies, in the same gap, has (0/−1) shallow, about 0.059 eV from the valence-band top by a hydrogen-like model.", "At a charge of −1, it has 1 Ga at 2.26 Å and 3 Cd at 2.46 Å, where S had 1 Ga at 2.30 Å and 3 Cd at 2.54 Å. At a charge of 0, with one unpaired electron and 32% of the atoms' spin on one P, it has 1 Ga at 2.27 Å and 3 Cd at 2.48 Å, where S had 1 Ga at 2.30 Å and 3 Cd at 2.54 Å.", "At a charge of 0 a carrier has a wide orbital, which in so small a cell gains up to 0.09 eV too much by exchange with itself, so it may be bound that much less."]}, "run_times": {"this_property": ["Our DFT code, r²SCAN single point (10 atoms, 49 k-points): 6 s on 4 vCPUs (Intel Xeon Platinum 8375C).", "Our DFT code, HSE06 single point with band energies (10 atoms, 49 k-points, bands at 1 k-point): 39 s on 16 vCPUs (AMD EPYC).", "Our DFT code, r²SCAN single point with band energies (10 atoms, 121 k-points, bands at 4 k-points): 23 s on 4 vCPUs (Intel Xeon Platinum 8259CL).", "Our DFT code, r²SCAN DFPT Γ-point phonons, permittivity and Born charges with their ground state (10 atoms, 100 k-points, 675-point k-mesh for the density and further k-points of its own for the field's response): 76 s on 16 vCPUs (Intel Xeon).", "pydefect, finite-size charge corrections, 11 runs: 2 to 3 s each on 4 vCPUs (AMD EPYC), summing to 32 s.", "Its runs, timed or not, include those on the perfect crystal, and the semilocal search for the defect's structures."]}}